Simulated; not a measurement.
{"material": "amorphous SiO₂/largely crystalline HfO₂ with an oxide layer of 50% Ge and 50% In", "family": "dipole layers between amorphous silica and largely crystalline hafnia", "design": {"dopant": "In", "codopant": "Ge", "share": 50}, "added_cations_1e14_per_cm2": {"Ge": 3.63, "In": 3.63}, "method": "Learned potentials made this structure. NEP89 quenched the two films, and PET-MAD relaxed them, and then, with every mass set to 25 u, melted the middle of the stack at 5000 K, held it at 3200 K for 4.5 ps, cooled it to 1400 K in 9 ps and then to 100 K, and relaxed it. r²SCAN in our DFT code at 500 eV (PAW, Γ point, dipole correction) then relaxed it for up to 12 steps, towards 0.12 eV/Å. Atoms tagged 0 stayed where the potentials put them, and those tagged 2 moved as one body. The undoped stacks' and crystalline oxides' values were calculated beforehand in our DFT code, with the same PAW files. A threshold shift is the vacuum step of a blank, which is the same stack with a layer of HfO₂, less this stack's.", "check_against_measurements": {"summary": "This method missed its check against measured shifts twice. At first, against the stack with no layer, only three of La, Al, Y, Mg and Sc had the right sign, where four were asked. The blank was brought in after that, and Ti, Ta, Sr and three lanthanides were tried, the last with Y standing in for them in the melt. Differences between layers were then 0.32 V off (root mean square), where 0.25 was allowed and predicting no change gives 0.44. Against the blank, ten of the 11 shifts were too negative, and two of the three measured as positive weren't reproduced. The most negative shift was about twice the largest reported for it, and for the four new elements with negative measured shifts, differences were no better than predicting none. So the check supports a large change's direction, and not its size. Most measured doses are unknown, and two values are inferred from abstracts. The other elements, and the gap, thickness and energy, are unchecked.", "properties": {"threshold shift": {"bar": "missed, with differences between layers 0.32 V off, where 0.25 was allowed and predicting no change gives 0.44, and two of three measured positive shifts not reproduced", "least_change_taken_as_resolved": "0.75 V"}}}, "limits": "There is no silicon channel, gate metal or fixed charge, and the layer was put at the interface by hand. The potentials have no explicit long-range electrostatics. PET-MAD's energies favour large dipoles more than r²SCAN's do, so it probably exaggerates differences between layers. The slab's free faces can set its gap. The melt's height is fixed by an assumed volume for each oxide, which the added thickness mostly repeats.", "zero_of_the_shifts": "The blank only adds HfO₂ to HfO₂, which should shift nothing, yet its vacuum step lies 0.26 ± 0.05 V from that of the stack with no layer, for an unknown cause. So the zero of these shifts is unsure by about that much, and those from the blank were mostly more negative than the measured ones. This layer's mean shift is negative from the blank and positive from the stack with no layer, so the calculation doesn't show which way it moves a threshold.", "cells": 126, "threshold_shift_V": {"mean": -0.031, "standard_error": 0.067}, "added_thickness_angstrom": {"mean": 2.545, "standard_error": 0.024}, "slab_gap_r2SCAN_plus_HSE06_opening_eV": {"mean": 4.204, "standard_error": 0.043}, "energy_per_cation_from_crystalline_oxide_eV": {"mean": 0.391, "standard_error": 0.034}, "single_cells_shifts_V": [-0.35, 0.65, 0.54, -0.25, 0.31, 0.56, 0.87, -0.16, 0.13, 0.48, -1.1, -0.45, -0.98, -0.24, 0.55, -3.03, -0.67, 0.59, 0.53, 1.18, 0.77, -0.0, 0.64, 0.32, 0.81, -0.17, -0.98, 0.07, -0.04, 0.04, 0.11, -1.24, 0.29, 0.78, 0.97, -0.06, -0.14, -0.09, -0.83, 0.76, 1.31, -0.89, 0.13, 0.63, -0.47, 0.03, 1.13, 2.02, -0.85, -0.72, 0.1, -0.44, 0.42, 0.31, -0.42, 0.09, -1.24, -0.19, -0.4, -0.47, -0.09, 0.06, 0.43, -0.03, -0.33, 0.34, 0.23, 0.11, 0.78, -1.39, 0.87, 0.27, 0.29, -1.36, -2.18, -0.65, -0.36, -0.15, 0.39, -0.55, 0.31, 0.6, -1.18, -0.03, -0.76, -0.09, -1.5, -0.02, 1.18, -0.62, 1.04, 1.32, -0.45, -0.17, -0.32, -0.55, 0.11, -0.55, 0.07, 0.5, -0.52, 0.28, 0.59, 0.44, 0.36, 0.56, 0.12, -0.86, -0.28, -0.62, 0.27, -0.31, 0.54, -0.78, -0.41, -0.23, 1.42, -0.19, 0.12, 0.37, 0.32, -1.81, -1.15, 0.54, 0.7, -0.16], "report": "Means over 126 cells, each ± its standard error. Learned potentials melted, quenched and relaxed them, and r²SCAN relaxed their middles further.\nLeft out: 2 because the gap was under 0.2 eV.\nThreshold shift from the blank: −0.03 ± 0.07 V. Single cells scatter by 0.75 V, with quartiles of −0.44, +0.03 and +0.47 V.\nThat is a dipole of −0.01 ± 0.02 D for each added cation, counted positive where the hafnia's side is positive.\nFrom the stack with no layer, the shift would be +0.23 ± 0.07 V. The check against measurements didn't settle which zero is better. The two zeros give opposite signs here.\nFormal ionic charges on the same atoms, with no electronic screening, would give −0.42 ± 0.26 V from the blank.\nIn 4 of the cells, HSE06 at fixed atoms moves the shift by −0.01 ± 0.02 V. That isn't included.\nNo measured shift was compared for Ge.\nNo measured shift was compared for In.\nGe: effective coordination number 4.1, with Ge–O bonds of 1.77 Å. Of its oxygens, 26% also bind Si and 57% Hf. Its depths have a standard deviation of 2.0 Å.\nIn: effective coordination number 4.6, with In–O bonds of 2.12 Å. Of its oxygens, 35% also bind Si and 59% Hf. Its depths have a standard deviation of 2.0 Å.\nAgainst the stack with no layer, Si–O–Si bridges change by −1.7 ± 0.2 a cell, and oxygens on just one Si by +3.5 ± 0.4. Against the blank, whose HfO₂ itself opens about two bridges, they change by +0.3 ± 0.2 and −0.6 ± 0.4.\nThickness added to the stack with no layer: +2.55 ± 0.02 Å. The melt was held 2.52 Å taller, by an assumed 34.8 Å³ for each added cation with its oxygen, so this thickness mostly repeats an input.\nGap of the whole slab: 4.20 ± 0.04 eV, against 5.09 in the blank. It is r²SCAN's mean of 3.12 eV, plus the 1.08 eV that HSE06 adds in 4 of the cells.\nIn r²SCAN the highest filled state lies 95% on O, with 30% in the two unmelted outer layers. In r²SCAN the lowest empty state lies 55% on O, 29% on In, 7% on Hf, 6% on Ge, with 4% in the two unmelted outer layers. A state's shares are as our DFT code divides it among the atoms, and another division would give other shares.\nEnergy to take in a cation from GeO₂ (space group 136, relaxed in r²SCAN in VASP) and In₂O₃ (space group 206, relaxed in r²SCAN in VASP): +0.39 ± 0.03 eV. It includes what the fast quench leaves in the glass.\nr²SCAN's root mean square force on the melted atoms was 0.16 eV/Å before it relaxed them. The largest force left in a cell has a median of 0.10 eV/Å, and is at most 1.21.", "run_times": ["melt and quench of 2 cells with the learned potential PET-MAD, 64 runs (166 atoms): 2,093 to 8,731 s each on 4 vCPUs (AMD EPYC, Intel Xeon).", "r²SCAN relaxation in our DFT code, 128 runs (166 atoms): 123 to 1,197 s each on 16 vCPUs (AMD EPYC, Intel Xeon).", "HSE06 single point in our DFT code, 4 runs (166 atoms): 577 to 977 s each on 16 vCPUs (AMD EPYC, Intel Xeon)."]}